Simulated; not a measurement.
{"formula": "Tl2SeO4", "space_group": "Pnma", "property": "infrared spectrum", "method": {"name": "r²SCAN, from the harmonic vibrations at Γ and the Born charges", "program": "dft", "known_error": "In our tests of r²SCAN on 200 measured infrared and Raman lines of 41 crystals, half of the frequencies were within 1.6% and nine in ten within 7%, soft ones worst, but no intensity was compared with a measurement."}, "notes": ["By symmetry, the optical modes are 13Ag + 8B1g + 13B2g + 8B3g, seen in Raman spectra alone; 12B1u + 7B2u + 12B3u, seen in infrared spectra alone; and 8Au, seen in neither.", "Only a few kinds of bond are examined in naming a mode's motion, so it may also stretch others.", "The lines are at their harmonic, transverse frequencies. Stability away from Γ wasn't calculated. Intensities are areas, averaged over directions and for a mole of the formula as it's written. A relative one has the largest as 100, and is null where symmetry forbids the line. Brackets give the direction of the field that is absorbed. Only the main shares of the kinetic energy are given.", "The values leave out spin–orbit coupling.", "The remaining notes are on the crystal's structure and ground state.", "The gap in r²SCAN is typically 20 to 30% too narrow, by our tests.", "With spin–orbit coupling a gap in r²SCAN is usually too narrow, so it needn't be nearer the real one than the gap without."], "caution": "Some of these results are doubtful; see the notes after them.", "values": {"infrared_active_lines": 31, "strongest_line_cm-1": 820, "its_intensity_km_per_mol": 733, "total_intensity_km_per_mol": 3154, "highest_polar_longitudinal_frequency_cm-1": 883, "lines": [{"frequency_cm-1": 15, "symmetry": "Ag", "relative_intensity": null, "raman_active": true, "kinetic_energy": "Tl 74%, O 21%"}, {"frequency_cm-1": 16, "symmetry": "B2g", "relative_intensity": null, "raman_active": true, "kinetic_energy": "Tl 82%"}, {"frequency_cm-1": 17, "symmetry": "Au", "relative_intensity": null, "raman_active": false, "kinetic_energy": "Tl 79%, O 17%"}, {"frequency_cm-1": 24, "symmetry": "B1g", "relative_intensity": null, "raman_active": true, "kinetic_energy": "Tl 95%"}, {"frequency_cm-1": 24, "symmetry": "B3u (∥ a)", "relative_intensity": 0, "raman_active": false, "kinetic_energy": "Tl 61%, O 35%"}, {"frequency_cm-1": 24, "symmetry": "B3g", "relative_intensity": null, "raman_active": true, "kinetic_energy": "Tl 93%"}, {"frequency_cm-1": 27, "symmetry": "Ag", "relative_intensity": null, "raman_active": true, "kinetic_energy": "Tl 82%"}, {"frequency_cm-1": 29, "symmetry": "B1u (∥ c)", "relative_intensity": 0, "raman_active": false, "kinetic_energy": "Tl 83%"}, {"frequency_cm-1": 30, "symmetry": "Au", "relative_intensity": null, "raman_active": false, "kinetic_energy": "Tl 83%"}, {"frequency_cm-1": 34, "symmetry": "B1g", "relative_intensity": null, "raman_active": true, "kinetic_energy": "Tl 72%, Se 15%"}, {"frequency_cm-1": 35, "symmetry": "Ag", "relative_intensity": null, "raman_active": true, "kinetic_energy": "Tl 89%"}, {"frequency_cm-1": 37, "symmetry": "B2u (∥ b)", "relative_intensity": 3, "raman_active": false, "kinetic_energy": "Tl 74%, O 21%"}, {"frequency_cm-1": 37, "symmetry": "B3u (∥ a)", "relative_intensity": 0, "raman_active": false, "kinetic_energy": "Tl 97%"}, {"frequency_cm-1": 39, "symmetry": "B3g", "relative_intensity": null, "raman_active": true, "kinetic_energy": "Tl 88%"}, {"frequency_cm-1": 41, "symmetry": "B2g", "relative_intensity": null, "raman_active": true, "kinetic_energy": "Tl 76%"}, {"frequency_cm-1": 46, "symmetry": "B3u (∥ a)", "relative_intensity": 0, "raman_active": false, "kinetic_energy": "Tl 90%"}, {"frequency_cm-1": 47, "symmetry": "Ag", "relative_intensity": null, "raman_active": true, "kinetic_energy": "Tl 82%"}, {"frequency_cm-1": 49, "symmetry": "B1u (∥ c)", "relative_intensity": 0, "raman_active": false, "kinetic_energy": "Tl 89%"}, {"frequency_cm-1": 53, "symmetry": "B2g", "relative_intensity": null, "raman_active": true, "kinetic_energy": "Tl 86%"}, {"frequency_cm-1": 54, "symmetry": "B2u (∥ b)", "relative_intensity": 17, "raman_active": false, "kinetic_energy": "Tl 43%, O 33%, Se 24%"}, {"frequency_cm-1": 55, "symmetry": "B3u (∥ a)", "relative_intensity": 5, "raman_active": false, "kinetic_energy": "O 43%, Tl 41%, Se 16%"}, {"frequency_cm-1": 57, "symmetry": "B1u (∥ c)", "relative_intensity": 9, "raman_active": false, "kinetic_energy": "O 47%, Tl 27%, Se 26%"}, {"frequency_cm-1": 57, "symmetry": "Au", "relative_intensity": null, "raman_active": false, "kinetic_energy": "O 54%, Tl 24%, Se 22%"}, {"frequency_cm-1": 58, "symmetry": "Ag", "relative_intensity": null, "raman_active": true, "kinetic_energy": "O 47%, Tl 38%"}, {"frequency_cm-1": 64, "symmetry": "B2g", "relative_intensity": null, "raman_active": true, "kinetic_energy": "Tl 79%"}, {"frequency_cm-1": 66, "symmetry": "B1u (∥ c)", "relative_intensity": 0, "raman_active": false, "kinetic_energy": "Tl 91%"}, {"frequency_cm-1": 69, "symmetry": "B3g", "relative_intensity": null, "raman_active": true, "kinetic_energy": "O 58%, Se 30%", "motion": "shifts SeO₄ groups"}, {"frequency_cm-1": 69, "symmetry": "B1g", "relative_intensity": null, "raman_active": true, "kinetic_energy": "O 47%, Se 31%, Tl 22%", "motion": "shifts SeO₄ groups"}, {"frequency_cm-1": 74, "symmetry": "Ag", "relative_intensity": null, "raman_active": true, "kinetic_energy": "Se 45%, O 42%", "motion": "shifts SeO₄ groups"}, {"frequency_cm-1": 74, "symmetry": "B2g", "relative_intensity": null, "raman_active": true, "kinetic_energy": "Tl 41%, Se 30%, O 29%", "motion": "shifts SeO₄ groups"}, {"frequency_cm-1": 78, "symmetry": "B1g", "relative_intensity": null, "raman_active": true, "kinetic_energy": "O 95%", "motion": "turns SeO₄ groups"}, {"frequency_cm-1": 79, "symmetry": "B2g", "relative_intensity": null, "raman_active": true, "kinetic_energy": "O 52%, Tl 24%, Se 23%"}, {"frequency_cm-1": 79, "symmetry": "Au", "relative_intensity": null, "raman_active": false, "kinetic_energy": "O 75%", "motion": "turns SeO₄ groups"}, {"frequency_cm-1": 82, "symmetry": "B2u (∥ b)", "relative_intensity": 3, "raman_active": false, "kinetic_energy": "O 93%", "motion": "turns SeO₄ groups"}, {"frequency_cm-1": 82, "symmetry": "B3u (∥ a)", "relative_intensity": 15, "raman_active": false, "kinetic_energy": "O 40%, Se 33%, Tl 27%", "motion": "shifts SeO₄ groups"}, {"frequency_cm-1": 84, "symmetry": "B3g", "relative_intensity": null, "raman_active": true, "kinetic_energy": "O 89%", "motion": "turns SeO₄ groups"}, {"frequency_cm-1": 85, "symmetry": "B1u (∥ c)", "relative_intensity": 5, "raman_active": false, "kinetic_energy": "O 46%, Se 34%, Tl 20%", "motion": "shifts SeO₄ groups"}, {"frequency_cm-1": 87, "symmetry": "B2u (∥ b)", "relative_intensity": 2, "raman_active": false, "kinetic_energy": "O 94%", "motion": "turns SeO₄ groups"}, {"frequency_cm-1": 88, "symmetry": "B3g", "relative_intensity": null, "raman_active": true, "kinetic_energy": "O 88%", "motion": "turns SeO₄ groups"}, {"frequency_cm-1": 93, "symmetry": "Au", "relative_intensity": null, "raman_active": false, "kinetic_energy": "O 96%", "motion": "turns SeO₄ groups"}, {"frequency_cm-1": 97, "symmetry": "B1g", "relative_intensity": null, "raman_active": true, "kinetic_energy": "O 90%", "motion": "turns SeO₄ groups"}, {"frequency_cm-1": 97, "symmetry": "Ag", "relative_intensity": null, "raman_active": true, "kinetic_energy": "O 60%, Tl 22%, Se 19%"}, {"frequency_cm-1": 108, "symmetry": "B1u (∥ c)", "relative_intensity": 5, "raman_active": false, "kinetic_energy": "O 65%, Se 19%, Tl 16%"}, {"frequency_cm-1": 116, "symmetry": "B2g", "relative_intensity": null, "raman_active": true, "kinetic_energy": "O 59%, Se 32%"}, {"frequency_cm-1": 125, "symmetry": "B3u (∥ a)", "relative_intensity": 0, "raman_active": false, "kinetic_energy": "O 49%, Se 42%", "motion": "shifts SeO₄ groups"}, {"frequency_cm-1": 300, "symmetry": "Ag", "relative_intensity": null, "raman_active": true, "kinetic_energy": "O 99%", "motion": "bends SeO₄ groups"}, {"frequency_cm-1": 305, "symmetry": "B2g", "relative_intensity": null, "raman_active": true, "kinetic_energy": "O 99%", "motion": "bends SeO₄ groups"}, {"frequency_cm-1": 307, "symmetry": "B3u (∥ a)", "relative_intensity": 0, "raman_active": false, "kinetic_energy": "O 100%", "motion": "bends SeO₄ groups"}, {"frequency_cm-1": 308, "symmetry": "B3g", "relative_intensity": null, "raman_active": true, "kinetic_energy": "O 100%", "motion": "bends SeO₄ groups"}, {"frequency_cm-1": 311, "symmetry": "B2u (∥ b)", "relative_intensity": 0, "raman_active": false, "kinetic_energy": "O 100%", "motion": "bends SeO₄ groups"}, {"frequency_cm-1": 311, "symmetry": "B1g", "relative_intensity": null, "raman_active": true, "kinetic_energy": "O 100%", "motion": "bends SeO₄ groups"}, {"frequency_cm-1": 312, "symmetry": "Au", "relative_intensity": null, "raman_active": false, "kinetic_energy": "O 100%", "motion": "bends SeO₄ groups"}, {"frequency_cm-1": 320, "symmetry": "B1u (∥ c)", "relative_intensity": 1, "raman_active": false, "kinetic_energy": "O 99%", "motion": "bends SeO₄ groups"}, {"frequency_cm-1": 372, "symmetry": "Au", "relative_intensity": null, "raman_active": false, "kinetic_energy": "O 71%, Se 28%", "motion": "bends SeO₄ groups"}, {"frequency_cm-1": 373, "symmetry": "B2u (∥ b)", "relative_intensity": 39, "raman_active": false, "kinetic_energy": "O 71%, Se 29%", "motion": "bends SeO₄ groups"}, {"frequency_cm-1": 374, "symmetry": "B1u (∥ c)", "relative_intensity": 20, "raman_active": false, "kinetic_energy": "O 76%, Se 24%", "motion": "bends SeO₄ groups"}, {"frequency_cm-1": 378, "symmetry": "Ag", "relative_intensity": null, "raman_active": true, "kinetic_energy": "O 76%, Se 24%", "motion": "bends SeO₄ groups"}, {"frequency_cm-1": 381, "symmetry": "B3g", "relative_intensity": null, "raman_active": true, "kinetic_energy": "O 73%, Se 27%", "motion": "bends SeO₄ groups"}, {"frequency_cm-1": 381, "symmetry": "B1g", "relative_intensity": null, "raman_active": true, "kinetic_energy": "O 72%, Se 27%", "motion": "bends SeO₄ groups"}, {"frequency_cm-1": 382, "symmetry": "B3u (∥ a)", "relative_intensity": 23, "raman_active": false, "kinetic_energy": "O 76%, Se 23%", "motion": "bends SeO₄ groups"}, {"frequency_cm-1": 384, "symmetry": "B2g", "relative_intensity": null, "raman_active": true, "kinetic_energy": "O 78%, Se 22%", "motion": "bends SeO₄ groups"}, {"frequency_cm-1": 394, "symmetry": "B1u (∥ c)", "relative_intensity": 8, "raman_active": false, "kinetic_energy": "O 75%, Se 24%", "motion": "bends SeO₄ groups"}, {"frequency_cm-1": 400, "symmetry": "Ag", "relative_intensity": null, "raman_active": true, "kinetic_energy": "O 75%, Se 24%", "motion": "bends SeO₄ groups"}, {"frequency_cm-1": 407, "symmetry": "B3u (∥ a)", "relative_intensity": 5, "raman_active": false, "kinetic_energy": "O 81%, Se 19%", "motion": "bends SeO₄ groups"}, {"frequency_cm-1": 416, "symmetry": "B2g", "relative_intensity": null, "raman_active": true, "kinetic_energy": "O 79%, Se 21%", "motion": "bends SeO₄ groups"}, {"frequency_cm-1": 804, "symmetry": "B2g", "relative_intensity": null, "raman_active": true, "kinetic_energy": "O 80%, Se 20%", "motion": "stretches Se–O antisymmetrically"}, {"frequency_cm-1": 806, "symmetry": "B1u (∥ c)", "relative_intensity": 76, "raman_active": false, "kinetic_energy": "O 82%, Se 18%", "motion": "stretches Se–O antisymmetrically"}, {"frequency_cm-1": 813, "symmetry": "Ag", "relative_intensity": null, "raman_active": true, "kinetic_energy": "O 86%", "motion": "stretches Se–O"}, {"frequency_cm-1": 815, "symmetry": "B3u (∥ a)", "relative_intensity": 1, "raman_active": false, "kinetic_energy": "O 99%", "motion": "stretches Se–O symmetrically"}, {"frequency_cm-1": 816, "symmetry": "B1u (∥ c)", "relative_intensity": 8, "raman_active": false, "kinetic_energy": "O 95%", "motion": "stretches Se–O"}, {"frequency_cm-1": 818, "symmetry": "B2g", "relative_intensity": null, "raman_active": true, "kinetic_energy": "O 98%", "motion": "stretches Se–O symmetrically"}, {"frequency_cm-1": 818, "symmetry": "Ag", "relative_intensity": null, "raman_active": true, "kinetic_energy": "O 92%", "motion": "stretches Se–O"}, {"frequency_cm-1": 819, "symmetry": "B1g", "relative_intensity": null, "raman_active": true, "kinetic_energy": "O 78%, Se 22%", "motion": "stretches Se–O antisymmetrically"}, {"frequency_cm-1": 820, "symmetry": "B2u (∥ b)", "relative_intensity": 100, "raman_active": false, "kinetic_energy": "O 78%, Se 22%", "motion": "stretches Se–O antisymmetrically"}, {"frequency_cm-1": 825, "symmetry": "Au", "relative_intensity": null, "raman_active": false, "kinetic_energy": "O 78%, Se 22%", "motion": "stretches Se–O antisymmetrically"}, {"frequency_cm-1": 826, "symmetry": "B3g", "relative_intensity": null, "raman_active": true, "kinetic_energy": "O 78%, Se 22%", "motion": "stretches Se–O antisymmetrically"}, {"frequency_cm-1": 838, "symmetry": "B3u (∥ a)", "relative_intensity": 61, "raman_active": false, "kinetic_energy": "O 80%, Se 20%", "motion": "stretches Se–O antisymmetrically"}, {"frequency_cm-1": 843, "symmetry": "Ag", "relative_intensity": null, "raman_active": true, "kinetic_energy": "O 79%, Se 21%", "motion": "stretches Se–O antisymmetrically"}, {"frequency_cm-1": 848, "symmetry": "B2g", "relative_intensity": null, "raman_active": true, "kinetic_energy": "O 78%, Se 22%", "motion": "stretches Se–O antisymmetrically"}, {"frequency_cm-1": 848, "symmetry": "B1u (∥ c)", "relative_intensity": 5, "raman_active": false, "kinetic_energy": "O 80%, Se 20%", "motion": "stretches Se–O antisymmetrically"}, {"frequency_cm-1": 860, "symmetry": "B3u (∥ a)", "relative_intensity": 19, "raman_active": false, "kinetic_energy": "O 78%, Se 22%", "motion": "stretches Se–O antisymmetrically"}]}, "structure": {"cell": {"a": 8.008, "b": 5.873, "c": 11.26}, "sites": [["Tl", "4c", 0.0156, 0.25, 0.2226], ["Tl", "4c", 0.3251, 0.25, 0.9184], ["Se", "4c", 0.2932, 0.25, 0.5712], ["O", "4c", 0.2541, 0.25, 0.4265], ["O", "4c", 0.4951, 0.25, 0.5986], ["O", "8d", 0.2074, 0.0176, 0.6275]], "relaxed_in": "r²SCAN", "starting_structure": "a calculated one from the Materials Project"}, "ground_state": {"method": "r²SCAN", "program": "dft", "energy_above_hull_meV_per_atom": 0, "magnetic_order": "none"}, "notes_on_the_results": {"notes": ["The Born charges, as means over directions and each element's atoms, are 1.86 for Tl, 3.50 for Se and −1.80 for O. A line's dipole needn't follow from the mean Born charges, since their principal values run from −2.57 to −1.19 for O.", "The lowest vibration at Γ, at 15 cm⁻¹, is too near zero to tell whether the crystal would distort.", "The remaining notes are on the crystal's structure and ground state.", "The ground state's band edges weren't searched for again with spin–orbit coupling, so its gap with that may be too wide."]}, "run_times": {"this_property": ["r²SCAN DFPT Γ-point phonons, permittivity and Born charges with their ground state (28 atoms, 16 k-points, further k-points of its own for the field's response): 2.5 min on 16 vCPUs (Intel Xeon)."]}}